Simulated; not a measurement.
{"formula": "La10ZnSi5", "space_group": "Fmm2", "property": "relaxed structure and formation energy", "method": {"name": "r²SCAN", "program": "dft", "known_error": "On alloys and other crystals with few anions or none in our tests, it missed measured formation enthalpies by 0.05 eV per atom and volumes by 1.5% on average. Its competing phases and elements may have used any of our builds. Put on one zero, their energies agreed within 0.13 meV per atom in nine of ten, but about one magnetic run in fifty ended in another state."}, "notes": ["A learned potential took the relaxation's first steps, and DFT finished it. No distortion of lower symmetry was looked for, except any that an order of spins or orbitals brings, so the crystal may be unstable against one.", "The hull is built from a list of measured and predicted phases of these elements, in the same method. Most of those were relaxed by a learned potential and then loosely by DFT, which in a few left the potential's cell as it was.", "The states at the Fermi level are averaged over about 0.1 eV.", "A label such as La1 counts that element's sites, in the structure's order.", "The formation energy is relative to double hcp La, hcp Zn and diamond Si.", "Our list of phases has no other structure of this formula, so none was compared.", "r²SCAN can give a metal moments that are too large, or that the real one lacks, and can choose the wrong order."], "caution": "Some of these results are doubtful; see the notes after them.", "values": {"formation_energy_eV_per_atom": -0.599, "energy_above_hull_meV_per_atom": 9, "cohesive_energy_eV_per_atom": 4.61, "band_gap_eV": 0.0, "states_at_fermi_level_per_eV_per_atom": 0.78, "unenhanced_sommerfeld_coefficient_mJ_per_K2_per_mol_of_atoms": 1.84, "density_g_per_cm3": 5.81, "volume_Å3_per_atom": 28.48, "magnetic_order": "ferromagnetic", "kind_of_order_is_decided_in_this_method": false, "net_moment_μB_per_formula_unit": 1.04, "dimensions_of_bonding": 3, "is_polar": true, "nearest_neighbours_Å": {"Si–Si": 2.52, "Zn–Si": 2.59, "La–Si": 3.14, "La–Zn": 3.19}, "neighbours": {"La1": "5 Si (2 at 3.15, 1 at 3.17 and 2 at 3.27 Å) and 11 La at 3.32 to 4.21 Å", "La2": "4 Si (2 at 3.16 and 2 at 3.29 Å), 1 Zn at 3.29 Å and 8 La at 3.32 to 4.09 Å", "La3": "1 Zn at 3.22 Å, 5 Si at 3.25 to 3.52 Å and 8 La at 3.60 to 3.67 Å", "La4": "4 Si at 3.14 to 3.32 Å, 1 Zn at 3.19 Å and 11 La at 3.28 to 4.32 Å", "Zn": "1 Si at 2.59 Å and 8 La (4 at 3.19, 2 at 3.22 and 2 at 3.29 Å)", "Si1": "1 Zn at 2.59 Å and 8 La (2 at 3.17, 4 at 3.20 and 2 at 3.25 Å)", "Si2": "10 La at 3.27 to 3.52 Å", "Si3": "1 Si at 2.52 Å and 8 La at 3.14 to 3.27 Å"}, "lowest_mixture_of_other_formulas": [{"formula": "La5Si3", "space_group": "I4/mcm", "share_of_atoms": 0.833, "formation_energy_eV_per_atom": -0.676, "structure_is_from": "the Materials Project"}, {"formula": "La2Zn", "space_group": "I4/mmm", "share_of_atoms": 0.125, "formation_energy_eV_per_atom": -0.242, "structure_is_by_analogy": true}, {"formula": "LaZn", "space_group": "Pm-3m", "share_of_atoms": 0.042, "formation_energy_eV_per_atom": -0.329, "structure_is_from": "the Materials Project"}], "energy_above_that_mixture_meV_per_atom": 9}, "structure": {"cell": {"a": 11.326, "b": 14.063, "c": 11.444}, "sites": [["La", "8c", 0, 0.1497, 0], ["La", "8c", 0, 0.1503, 0.3459], ["La", "8d", 0.2547, 0, 0.9249], ["La", "16e", 0.1809, 0.1477, 0.6786], ["Zn", "4a", 0, 0, 0.5668], ["Si", "4a", 0, 0, 0.7935], ["Si", "8b", 0.25, 0.25, 0.4263], ["Si", "8d", 0.1111, 0, 0.1728]], "relaxed_in": "r²SCAN", "before_relaxation": {"source": "a guess, made by putting other elements into another crystal's structure, and relaxing or resizing it with learned potentials", "space_group": "Fmm2", "cell": {"a": 11.316, "b": 13.794, "c": 11.336}, "sites": [["La", "8c", 0, 0.1502, 0], ["La", "8c", 0, 0.1507, 0.351], ["La", "8d", 0.2447, 0, 0.9225], ["La", "16e", 0.1823, 0.1493, 0.6774], ["Zn", "4a", 0, 0, 0.565], ["Si", "4a", 0, 0, 0.7905], ["Si", "8b", 0.25, 0.25, 0.4267], ["Si", "8d", 0.1105, 0, 0.1758]]}}, "notes_on_the_results": {"notes": ["The magnetic order is undecided, since the lowest states are too close to rank with confidence."]}, "run_times": {"relaxation_and_ground_state": ["The learned potential PET-MAD, first guess at the structure, which DFT may not use (16 atoms): 13 s on 4 vCPUs (AMD EPYC).", "r²SCAN single point, 2 runs (16 atoms): 42 s (5×5×5 k-mesh, light settings) and 76 s (3×3×3 k-mesh, spin-polarised) on 4 vCPUs (AMD EPYC).", "r²SCAN single point, 13 runs (spin-polarised): from 36 s (16 atoms, 5×5×5 k-mesh, light settings) to 4.7 min (32 atoms, 64 k-points, light settings) on 16 vCPUs (AMD EPYC), summing to 22 min.", "r²SCAN relaxation, 2 runs (spin-polarised): 4.7 min (32 atoms, 48 k-points, 7 steps) and 5.0 min (16 atoms, 5×5×5 k-mesh, 12 steps) on 16 vCPUs (AMD EPYC).", "r²SCAN single point with band energies (16 atoms, 6×6×6 k-mesh, bands at 94 k-points, spin-polarised): 2.4 min on 16 vCPUs (AMD EPYC).", "Together these used 9.1 vCPU-hours."]}}